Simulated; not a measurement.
{"formula": "BaSi2", "space_group": "P4_332", "property": "infrared spectrum", "method": {"name": "r²SCAN, from the harmonic vibrations at Γ and the Born charges", "program": "dft", "known_error": "In our tests of r²SCAN on 200 measured infrared and Raman lines of 41 crystals, half of the frequencies were within 1.6% and nine in ten within 7%, soft ones worst, but no intensity was compared with a measurement."}, "notes": ["Only a few kinds of bond are examined in naming a mode's motion, so it may also stretch others.", "The lines are at their harmonic, transverse frequencies. Stability away from Γ wasn't calculated. Intensities are areas, averaged over directions and for a mole of the formula as it's written. A relative one has the largest as 100, and is null where symmetry forbids the line. Only the main shares of the kinetic energy are given.", "The remaining notes are on the crystal's structure and ground state.", "A real form can lie above another if it is made at high pressure or temperature. DFT can also misrank two forms, as r²SCAN puts rutile above anatase, and hcp Co above bcc."], "caution": "Some of these results are doubtful; see the notes after them.", "values": {"infrared_active_lines": 4, "strongest_line_cm-1": null}, "structure": {"cell": {"a": 6.74}, "sites": [["Ba", "4a", 0.125, 0.125, 0.125], ["Si", "8c", 0.4178, 0.4178, 0.4178]], "relaxed_in": "r²SCAN", "starting_structure": "a calculated one from the Materials Project"}, "ground_state": {"method": "r²SCAN", "program": "dft", "energy_above_hull_meV_per_atom": 21, "magnetic_order": "none"}, "notes_on_the_results": {"notes": ["In r²SCAN the least direct gap is only 0.18 eV, under our limit of 0.3 eV, below which the response to a field may not be converged. So the spectrum's numbers are only as calculated, and none but the number of lines counts as a value.", "By symmetry, the optical modes are A1 + 3E + 4T2, seen in Raman spectra alone; 4T1, seen in infrared spectra alone; and 2A2, seen in neither.", "The Born charges, as means over directions and each element's atoms, are 3.04 for Ba and −1.52 for Si. A line's dipole needn't follow from the mean Born charges, since their principal values run from −3.36 to −0.60 for Si. A flat surface's strongest phonon polariton, at which the permittivity is −1, lies at 229 cm⁻¹.", "The remaining notes are on the crystal's structure and ground state.", "The crystal lies 21 meV per atom above another structure of this formula, one from the Materials Project in space group Pnma.", "In r²SCAN, a gap as narrow as this crystal's is often half the real one, or less."]}, "run_times": {"this_property": ["r²SCAN DFPT Γ-point phonons, permittivity and Born charges with their ground state (12 atoms, 128 k-points, further k-points of its own for the field's response): 76 s on 16 vCPUs (AMD EPYC)."]}}